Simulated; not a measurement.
{"formula": "Tl3Y2CrS6", "space_group": "C2/m", "property": "refractive index and optical absorption", "method": {"name": "r²SCAN by independent particles, moved to HSE06's gap, without excitons, local fields, phonons or spin–orbit coupling", "program": "dft", "known_error": "We have no test on magnets, and in our tests on 54 other crystals with direct gaps over 1.2 eV, it missed the refractive index measured below the gap by 3% on average."}, "notes": ["In a magnet one shift for all transitions is crude, and those within an ion's own shell, which colour many such crystals, are missing. If p, d or f levels of Tl form a band edge, spin–orbit coupling mixes them, which can brighten a weak or forbidden transition, though not one that parity forbids, and can shrink the spread between polarisations.", "Spin–orbit coupling, which is left out, narrows the band gap by an estimated 0.06 eV, and may move the onsets by as much.", "HSE06 can open a false gap in a magnetic chalcogenide, pnictide or intermetallic compound of V, Cr, Fe, Co or Ni that is really a metal, or make a real gap far too wide: in one of our tests three times the measured one.", "The onsets share the error of HSE06's gap. In our tests on 44 magnetic insulators of 3d metals, HSE06 missed the measured gap, mostly an edge of absorption, by 0.7 eV on average, and was usually too wide.", "The remaining notes are on the crystal's structure and ground state.", "r²SCAN can choose the wrong magnetic order, or give one to a crystal that really has none."], "caution": "Some of these results are doubtful; see the notes after them.", "values": {"refractive_index_at_long_wavelengths": 2.75, "electronic_permittivity": 7.57, "refractive_index_at_589_nm": 3.1, "refractive_index_at_589_nm_by_polarisation": {"at 7° from a": 3.02, "along b": 3.08, "nearly perpendicular to the ab plane": 3.21}, "birefringence_at_long_wavelengths": 0.108, "birefringence_at_589_nm": 0.187, "abbe_number": null, "onset_of_direct_absorption_at_1_per_μm_eV": 1.82, "onset_above_band_gap_eV": 0.51, "onset_of_direct_absorption_at_10_per_μm_eV": 2.85, "direct_absorption_at_589_nm_per_μm": 2.0, "efficiency_of_an_ideal_solar_cell_0.5_μm_thick_by_direct_absorption_percent": 19.0}, "structure": {"cell": {"a": 6.73, "b": 11.636, "c": 7.79, "beta": 106.61}, "sites": [["Tl", "2a", 0, 0, 0], ["Tl", "4g", 0, 0.3271, 0], ["Y", "4h", 0, 0.1665, 0.5], ["Cr", "2d", 0, 0.5, 0.5], ["S", "4i", 0.2588, 0, 0.6965], ["S", "8j", 0.2154, 0.3474, 0.688]], "relaxed_in": "r²SCAN", "starting_structure": "a calculated one from the Alexandria database"}, "ground_state": {"method": "r²SCAN", "program": "dft", "energy_above_hull_meV_per_atom": 51, "magnetic_order": "antiferromagnetic"}, "notes_on_the_results": {"notes": ["Every transition is moved up by 0.37 eV, which makes the least direct gap 1.52 eV, as in HSE06. The band gap in HSE06 is 1.31 eV, and without phonons nothing is absorbed between the two.", "The transition across r²SCAN's least direct gap is weak: its Kane energy 2|p|²/m is 0.06 eV, as a mean over polarisations. The first transition at that point whose mean Kane energy is 1 eV or more lies 2.01 eV higher.", "Some polarisation reaches 1 per μm at 1.65 eV, and at 2.03 eV all of them do, a spread of 0.38 eV. The first polarisation lies at 21° from a and the last at 52° from a, 73° apart.", "Up to 9 eV, the mean ε₂, smoothed by 0.1 eV, has a peak of 14 at 4.6 eV.", "Light of 589 nm lies above the direct gap, so the index there is the real part of a complex one, which we haven't tested and which can change fast with the wavelength. The mean index rises by 0.1804 from 656 to 486 nm, for an Abbe number of 11.7, which doesn't count, since the crystal absorbs at or near those wavelengths.", "Sunlight (AM1.5G) offers 35.6 mA/cm² above the band gap of 1.31 eV, of which a film 500 nm thick on a mirror, with no reflection at its front, absorbs 20.7 by direct transitions. With only the radiative loss of a perfect absorber with that gap, a film's efficiency would be 19.0%.", "The remaining notes are on the crystal's structure and ground state.", "Without a U, the gap in r²SCAN of a compound with moments on an open d shell can be several times too narrow."]}, "run_times": {"this_property": ["HSE06 single point with band energies (24 atoms, 12 k-points, bands at 5 k-points, spin-polarised): 1.9 min on 16 vCPUs (Intel Xeon).", "PBEsol+U single point (24 atoms, 9 k-points, spin-polarised): 16 s on 4 vCPUs (Intel Xeon).", "HSE06 single point (24 atoms, 12 k-points, spin-polarised): 18 s on 16 vCPUs (AMD EPYC).", "r²SCAN single point with independent-particle optics (24 atoms, 80 k-points, 20-point k-mesh for the optics, 248 bands, k·p interpolation between the k-points, spin-polarised): 3.4 min on 16 vCPUs (Intel Xeon).", "r²SCAN single point with independent-particle optics (24 atoms, 80 k-points, 1 k-point for the optics, 66 empty bands, spin-polarised): 61 s on 16 vCPUs (Intel Xeon).", "Together these used 1.8 vCPU-hours."]}}